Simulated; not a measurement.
{"formula": "InGaN2", "space_group": "Pmc2_1", "property": "point defect", "of": {"defect": "In on Ga's site"}, "method": {"name": "HSE06 supercell at one k-point, with the atoms held where r²SCAN left them after a search in PBEsol, and corrected for its size", "program": "VASP 6.6.1, with our DFT code for the band gap and the permittivities, and pydefect 0.10.1 for the correction", "known_error": "This sort of defect wasn't checked systematically, but donors' levels deeper than 0.1 eV were 0.3 eV from measured ones on average, and anion vacancies' 0.5 eV."}, "notes": ["Charges from +2 to −2 were calculated, in a supercell of 64 atoms whose images lie 10.4 Å apart. There, at one mean-value k-point, away from Γ, VASP relaxed 15 defect structures with PBEsol, and then, with r²SCAN, the best at each charge that the defect held. A relaxation stops, often at its first step in the second functional, once it is predicted to gain under 4 meV more in the first or 8 meV in the second, and that gain is counted. One that runs out of steps may have up to 50 meV left. The size correction (after Kumagai and Oba) uses a static permittivity of 11.2 to 12.4 by axis.", "VASP then ran HSE06 on one of the defect's structures and on the perfect cell, with the atoms held. Those are the states that were stable in r²SCAN or might become so, and the hybrid hasn't tested any other charge. The valence-band top is the perfect cell's highest level, moved by r²SCAN's step from its k-point to the true top, and the gap of 1.6 eV is HSE06's by our DFT code.", "An electron that might trap itself beside it wasn't sought. Only the nearest neighbours are listed, so longer bonds may be left out."], "structure": {"cell": {"a": 3.344, "b": 5.855, "c": 5.452}, "sites": [["In", "2a", 0, 0.1736, 0], ["Ga", "2b", 0.5, 0.3394, 0.499], ["N", "2a", 0, 0.1838, 0.6014], ["N", "2b", 0.5, 0.3573, 0.1423]], "relaxed_in": "r²SCAN", "starting_structure": "an ordered model of a disordered alloy, made by putting other elements into a structure from the Materials Project or the Crystallography Open Database and relaxing it with the learned potential PET-OMat"}, "values": {"host_band_gap_eV": 1.59, "stable_charges": [0], "transition_levels": []}, "ground_state": {"method": "r²SCAN", "program": "our DFT code", "energy_above_hull_meV_per_atom": 33, "magnetic_order": "none"}, "notes_on_the_results": {"notes": ["The defect is neutral at every Fermi level, with no level found in the gap. No positive state was found to be stable in the gap. No negative state was found to be stable in the gap.", "Counting from the valence-band top, the study from r²SCAN's energies, in the same gap, has no level in the gap.", "At a charge of 0, it has 4 N at 2.12 to 2.16 Å, where Ga had 4 N at 1.94 to 1.98 Å.", "The remaining notes are on the crystal's structure and ground state.", "At its size, the gap in r²SCAN is typically 20 to 40% too narrow, by our tests, and can be under half the real one."]}, "run_times": {"this_property": ["Our DFT code, r²SCAN single point (8 atoms, 90 k-points): 5 s on 4 vCPUs (AMD EPYC).", "Our DFT code, HSE06 single point (8 atoms, 160 k-points): 19 s on 16 vCPUs (AMD EPYC).", "Our DFT code, r²SCAN single point with band energies (8 atoms, 250 k-points, bands at 4 k-points): 8 s on 4 vCPUs (AMD EPYC).", "Our DFT code, r²SCAN DFPT Γ-point phonons, permittivity and Born charges with their ground state (8 atoms, 224 k-points, further k-points of its own for the field's response): 33 s on 16 vCPUs (AMD EPYC).", "pydefect, finite-size charge corrections, 15 runs: 2 to 3 s each on 4 vCPUs (AMD EPYC), summing to 42 s.", "Its runs, timed or not, include those on the perfect crystal, and the semilocal search for the defect's structures."]}}